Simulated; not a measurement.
{"material": "V2B3", "structure_type": "space group Cmcm", "space_group": "Cmcm (63)", "method": "Plane-wave PAW DFT, on a perfect, fully ordered crystal. r²SCAN, PBEsol and RPBE each relaxed it at 0 K within its space group, and searched its primitive cell for a lower electronic or magnetic state. Each keeps its own lattice. The main method is r²SCAN, whose lattice and moments any further method takes, with no such search. Spin–orbit coupling is left out unless it's named. The linearised Boltzmann equation was solved with harmonic phonons and their couplings from density-functional perturbation theory. It leaves out thermal expansion, anharmonicity, defects, and scattering by other electrons or by spins. A mean resistivity is that of the mean conductivity. A mean free path is the Fermi surface's ρλ over the resistivity, unless it's weighted by the current.", "lab_check": "This method missed its lab check. At room temperature the main method differed from the measured phonon-limited resistivities of 10 compounds by a factor of 1.6 on average (7 too low). Studies of one compound can differ by 70%. It differed from 16 less certain values, most of which include defects' resistance, by a factor of 1.9 on average (15 too low).", "conventional_cell_by_method": {"r²SCAN": {"a_A": 3.0221, "b_A": 18.3334, "c_A": 2.9694}, "PBEsol": {"a_A": 3.0009, "b_A": 18.292, "c_A": 2.9621}, "RPBE": {"a_A": 3.0574, "b_A": 18.5053, "c_A": 2.9958}}, "primitive_cell_in_r²SCAN": {"vectors_A": [[1.5111, -9.1667, 0.0], [1.5111, 9.1667, 0.0], [0.0, 0.0, 2.9694]], "fractional_sites": [["V", 0.9294, 0.0706, 0.25], ["V", 0.0706, 0.9294, 0.75], ["V", 0.2051, 0.7949, 0.25], ["V", 0.7949, 0.2051, 0.75], ["B", 0.6177, 0.3823, 0.25], ["B", 0.3823, 0.6177, 0.75], ["B", 0.5236, 0.4764, 0.25], ["B", 0.4764, 0.5236, 0.75], ["B", 0.331, 0.669, 0.25], ["B", 0.669, 0.331, 0.75]]}, "by_method": {"r²SCAN": {"resistivity_uohm_cm": {"295 K": {"along a": 12.7, "along b": 16.5, "along c": 10.5, "mean": 12.8}, "373 K": {"along a": 17.9, "along b": 23.2, "along c": 14.8, "mean": 18.0}, "673 K": {"along a": 37.2, "along b": 46.5, "along c": 30.4, "mean": 36.9}}, "at_295_K": {"mean_free_path_nm": {"along a": 8.12, "along b": 7.87, "along c": 7.74}, "current_weighted_mean_free_path_nm": {"along a": 9.04, "along b": 8.71, "along c": 8.73}}, "on_the_0_K_Fermi_surface": {"electron_phonon_coupling": 0.32, "transport_coupling": {"along a": 0.327, "along b": 0.329, "along c": 0.336}, "log_mean_phonon_meV": 42.1, "squared_plasma_energy_eV2": {"along a": 21.3, "along b": 16.4, "along c": 25.9}}}, "PBEsol": {"resistivity_uohm_cm": {"295 K": {"along a": 11.5, "along b": 14.6, "along c": 8.94, "mean": 11.2}, "373 K": {"along a": 16.3, "along b": 20.5, "along c": 12.7, "mean": 15.9}, "673 K": {"along a": 34.1, "along b": 41.5, "along c": 26.4, "mean": 32.9}}, "at_295_K": {"mean_free_path_nm": {"along a": 9.15, "along b": 8.9, "along c": 8.73}, "current_weighted_mean_free_path_nm": {"along a": 10.1, "along b": 9.78, "along c": 9.82}}, "on_the_0_K_Fermi_surface": {"electron_phonon_coupling": 0.268, "transport_coupling": {"along a": 0.275, "along b": 0.279, "along c": 0.282}, "log_mean_phonon_meV": 42.9, "squared_plasma_energy_eV2": {"along a": 20.5, "along b": 16.3, "along c": 26.7}}}, "RPBE": {"resistivity_uohm_cm": {"295 K": {"along a": 13.5, "along b": 17.1, "along c": 10.7, "mean": 13.3}, "373 K": {"along a": 18.9, "along b": 23.9, "along c": 14.9, "mean": 18.5}, "673 K": {"along a": 38.8, "along b": 47.5, "along c": 30.5, "mean": 37.7}}, "at_295_K": {"mean_free_path_nm": {"along a": 7.91, "along b": 7.7, "along c": 7.58}, "current_weighted_mean_free_path_nm": {"along a": 8.75, "along b": 8.45, "along c": 8.48}}, "on_the_0_K_Fermi_surface": {"electron_phonon_coupling": 0.284, "transport_coupling": {"along a": 0.294, "along b": 0.296, "along c": 0.3}, "log_mean_phonon_meV": 40.6, "squared_plasma_energy_eV2": {"along a": 19.1, "along b": 15.0, "along c": 24.3}}}}, "mean_resistivity_at_295_K": {"range_across_methods_as_percent_of_their_mean": 16.0, "over_copper's_in_the_same_functional": {"r²SCAN": 7.72, "PBEsol": 6.92, "RPBE": 7.1}}, "convergence_in_r²SCAN_at_295_K": {"meshes": {"electrons": [20, 20, 20], "phonons": [5, 5, 5], "scattering": [20, 20, 20]}, "compared_with": "only a scattering mesh of half the divisions", "largest_change_of_the_resistivity_along_an_axis_percent": -0.8}, "run_times": ["r²SCAN relaxation of the crystal, with a search for lower electronic states, in the DFT code (10 atoms): 405 s on 32 vCPUs (AMD EPYC 9755).", "PBEsol relaxation of the crystal, with a search for lower electronic states, in the DFT code (10 atoms): 147 s on 32 vCPUs (AMD EPYC).", "RPBE relaxation of the crystal, with a search for lower electronic states, in the DFT code (10 atoms): 269 s on 32 vCPUs (AMD EPYC 9755).", "r²SCAN phonons and phonon-limited resistivity, in the DFT code (10 atoms): 588 s on one H100.", "PBEsol phonons and phonon-limited resistivity, in the DFT code, 2 runs (10 atoms): 306 to 330 s each on one H100.", "RPBE phonons and phonon-limited resistivity, in the DFT code (10 atoms): 17,257 s on 32 vCPUs (Intel Xeon).", "r²SCAN phonons and phonon-limited resistivity, in the DFT code (10 atoms): 20,980 s on 32 vCPUs (Intel Xeon).", "RPBE phonons and phonon-limited resistivity, in the DFT code (10 atoms): 292 s on one H100."]}